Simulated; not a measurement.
{"formula": "Ti3ZnC", "space_group": "Pm-3m", "property": "Bader charges", "method": {"name": "r²SCAN, with Bader's analysis of the density", "program": "our DFT code", "known_error": "In our tests on over 100 crystals, our DFT code's and VASP's mean charges of an element differed by 0.01 e in the median, and by about 0.3 e at most, in perchlorates, where our DFT code's match a calculation with all the electrons."}, "notes": ["A Bader charge is not an oxidation state: in a salt it's usually smaller, and in an alloy it also counts how the atoms share the space.", "Our own script averages the atoms' charges, and gives any maximum of the density on a bond between two like atoms of a non-metal or metalloid to those atoms.", "Electrons between the atoms, as in an electride, count as an atom's unless the density has a maximum there."], "values": {"mean_charges_e": {"Ti": 1.32, "Zn": -1.56, "C": -2.4}, "mean_basin_volumes_Å3": {"Ti": 11.2, "Zn": 23.8, "C": 13.9}}, "structure": {"cell": {"a": 4.149}, "sites": [["Ti", "3c", 0, 0.5, 0.5], ["Zn", "1a", 0, 0, 0], ["C", "1b", 0.5, 0.5, 0.5]], "relaxed_in": "r²SCAN", "starting_structure": "a calculated one from the Alexandria database"}, "ground_state": {"method": "r²SCAN", "program": "our DFT code", "energy_above_hull_meV_per_atom": 7, "magnetic_order": "none"}, "notes_on_the_results": {"notes": ["The remaining notes are on the crystal's structure and ground state.", "The crystal lies 7 meV per atom above another structure of this formula, one built by analogy with a form of Ti₃NiC, in space group Cmcm."]}, "run_times": {"this_property": ["Our DFT code, r²SCAN single point with Bader charges (5 atoms, 1,372 k-points): 8 s on 4 vCPUs (AMD EPYC)."]}}